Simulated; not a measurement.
{"material": "amorphous Ti₀.₈Zr₀.₂O₂ on Ge", "family": "amorphous insulators on silicon, germanium and other cubic channels", "design": {"channel": "Ge", "host": "Ti", "guest": "Zr", "share": 0.2, "nitrogen": 0}, "what": "one cell of amorphous Ti₀.₈Zr₀.₂O₂", "formula": "Ti28Zr7O70", "method": "Quenched from the melt with the learned potential PET-MAD, which also gave the vibrations, and relaxed with its cell in r²SCAN (our DFT code). The gap with vibrations is from one snapshot, so its difference from the gap at rest is noisy. A gap is at Γ. It passes over one filled level for every 20 anions, and up to as many empty ones that are spread over fewer than ten atoms. Our DFT code is version 0.2.0, and VASP is version 6.6.1, in our patched build r10. PET-MAD gives forces in two ways, as the gradient of its energy and by a quicker direct prediction, which needn't agree with it. This cell was quenched with the gradient, and the glasses in the method's own check against measurements with the direct forces. The optical permittivity is from r²SCAN in VASP.", "check_against_measurements": {"summary": "This method failed its check, against internal photoemission from one group on 12 channels and photoemission from seven groups on silicon. Between channels, a change in the insulator's conduction edge over the channel's valence edge was 0.68 eV off (root mean square), where 0.5 was allowed and predicting no change gives 0.70. A change of insulator was 0.69 eV off for electrons, against 0.64, and 0.87 for holes, against 0.92. Without silica, both were about twice as far off as predicting no change. Against internal photoemission, the conduction edges of insulators other than silica lay 0.5 eV too low on silicon, on average, and 0.5 eV too high on germanium. Barriers for holes were 0.7 eV too high on average, and Al₂O₃'s and HfO₂'s on silicon 0.9 to 2.3 eV too high. Nine of the alloy channels weren't compared, SiGe among them. The channel's gap, which the barrier for electrons subtracts, is unchecked, as are the density, the permittivity and the bonds.", "properties": {}}, "caveats": ["By our own rule, a cell is partly crystallised if its cations' strongest Bragg peak is over half a perfect crystal's. Glassy ones have 0.15 to 0.4 of it, and some lie between.", "The hybrid's gaps of these glasses can miss those of real films by about 2 eV either way. Silica's is 9.9 eV against a measured 8.9 (Afanas'ev and Stesmans, 2000)."], "quench_ps": 14.1, "partly_crystallised": false, "density_g_cm3": 3.595, "optical_permittivity_zz": 4.49, "gap_ev": {"r2scan": 3.508, "hse06": 4.703, "dielectric_dependent_pbe0": 5.207, "dielectric_dependent_pbe0_with_vibrations": 5.032}, "cations": {"Ti": {"anions_around": 5.214, "median_bond_angstrom": 1.896}, "Zr": {"anions_around": 6.143, "median_bond_angstrom": 2.129}}, "largest_force_left_ev_angstrom": 0.045, "structure_from_learned_potential": {"lattice_angstrom": [[11.288, 0.0, 0.0], [0.0, 11.288, 0.0], [0.0, 0.0, 11.288]], "sites_fractional": [["O", 0.466, 0.0058, 0.5293], ["O", 0.2966, 0.1408, 0.2373], ["O", 0.2728, 0.9353, 0.8799], ["O", 0.8078, 0.2395, 0.4201], ["O", 0.5053, 0.8156, 0.3926], ["O", 0.7542, 0.809, 0.3624], ["O", 0.4445, 0.3772, 0.1331], ["Zr", 0.1501, 0.2535, 0.6321], ["Ti", 0.2167, 0.1119, 0.3742], ["O", 0.7406, 0.0399, 0.9906], ["Ti", 0.0126, 0.0166, 0.663], ["O", 0.6699, 0.7787, 0.9024], ["O", 0.1567, 0.0847, 0.7244], ["Zr", 0.1608, 0.5021, 0.8119], ["Zr", 0.7425, 0.117, 0.7991], ["O", 0.1913, 0.6698, 0.8907], ["Ti", 0.421, 0.0639, 0.1332], ["O", 0.0273, 0.3983, 0.7238], ["O", 0.067, 0.615, 0.687], ["O", 0.0572, 0.4458, 0.9496], ["Ti", 0.8496, 0.141, 0.0741], ["Ti", 0.0477, 0.4083, 0.1175], ["Ti", 0.1559, 0.1494, 0.0938], ["O", 0.392, 0.9122, 0.2087], ["O", 0.1405, 0.9891, 0.1577], ["O", 0.2506, 0.7833, 0.0695], ["Ti", 0.5141, 0.4926, 0.2273], ["O", 0.5183, 0.2407, 0.4471], ["O", 0.4318, 0.3281, 0.6299], ["O", 0.8883, 0.4496, 0.5326], ["Ti", 0.7369, 0.7236, 0.231], ["O", 0.6894, 0.8821, 0.5967], ["O", 0.2645, 0.1791, 0.5115], ["O", 0.7826, 0.2246, 0.1917], ["Zr", 0.6387, 0.205, 0.3234], ["O", 0.277, 0.7263, 0.3142], ["Ti", 0.4594, 0.6293, 0.6948], ["O", 0.0018, 0.1629, 0.5922], ["O", 0.0812, 0.8521, 0.753], ["Ti", 0.9305, 0.2369, 0.299], ["O", 0.1907, 0.322, 0.1036], ["O", 0.0665, 0.7878, 0.2443], ["O", 0.6038, 0.8151, 0.141], ["Zr", 0.6437, 0.5977, 0.894], ["Ti", 0.7896, 0.3302, 0.5618], ["Ti", 0.4812, 0.7561, 0.228], ["Ti", 0.2314, 0.8638, 0.2096], ["O", 0.2428, 0.7726, 0.581], ["O", 0.4498, 0.6806, 0.9033], ["O", 0.9991, 0.2196, 0.1262], ["Zr", 0.3672, 0.8661, 0.4947], ["O", 0.529, 0.4953, 0.7942], ["Ti", 0.4778, 0.1525, 0.6058], ["Ti", 0.3325, 0.6455, 0.9953], ["O", 0.6561, 0.4106, 0.5353], ["O", 0.872, 0.0221, 0.7439], ["O", 0.4172, 0.625, 0.143], ["O", 0.9556, 0.3864, 0.2717], ["O", 0.0223, 0.8654, 0.9852], ["O", 0.6246, 0.1559, 0.6613], ["O", 0.1124, 0.5394, 0.1953], ["O", 0.4579, 0.8008, 0.6657], ["Ti", 0.6317, 0.9182, 0.9829], ["Ti", 0.0912, 0.7669, 0.6076], ["O", 0.1443, 0.4015, 0.5237], ["O", 0.1222, 0.1243, 0.9468], ["O", 0.8386, 0.7899, 0.1223], ["O", 0.2427, 0.9516, 0.3923], ["O", 0.6592, 0.5307, 0.0702], ["O", 0.6197, 0.9744, 0.8168], ["Ti", 0.4028, 0.389, 0.7793], ["Zr", 0.8975, 0.3834, 0.8614], ["O", 0.2375, 0.3261, 0.7825], ["O", 0.0646, 0.6398, 0.4603], ["O", 0.8804, 0.4151, 0.0563], ["O", 0.325, 0.1524, 0.0168], ["O", 0.389, 0.119, 0.7413], ["O", 0.5438, 0.1388, 0.1881], ["Ti", 0.1511, 0.8288, 0.8988], ["O", 0.0657, 0.1639, 0.3492], ["O", 0.3199, 0.5373, 0.728], ["Ti", 0.97, 0.8777, 0.134], ["O", 0.5891, 0.6406, 0.2805], ["Ti", 0.3472, 0.333, 0.0249], ["O", 0.4518, 0.3017, 0.9022], ["O", 0.6276, 0.6698, 0.7189], ["O", 0.9006, 0.0185, 0.1666], ["O", 0.4348, 0.4566, 0.3564], ["O", 0.6472, 0.3936, 0.2657], ["Ti", 0.6471, 0.9005, 0.4425], ["Ti", 0.0342, 0.5038, 0.5638], ["Ti", 0.5006, 0.411, 0.5006], ["Ti", 0.2699, 0.0885, 0.8478], ["O", 0.3053, 0.4813, 0.9548], ["Ti", 0.1298, 0.6534, 0.3086], ["O", 0.6724, 0.0399, 0.3792], ["O", 0.017, 0.9009, 0.5481], ["O", 0.472, 0.567, 0.5538], ["O", 0.8061, 0.2871, 0.719], ["O", 0.4898, 0.9793, 0.0109], ["Ti", 0.6105, 0.8328, 0.7254], ["O", 0.8439, 0.2201, 0.9242], ["Ti", 0.7701, 0.4584, 0.1672], ["O", 0.7912, 0.5164, 0.8481], ["O", 0.8218, 0.5855, 0.2453]]}, "structure_after_r2scan": {"lattice_angstrom": [[11.415, 0.105, -0.113], [0.105, 11.171, 0.086], [-0.113, 0.086, 11.228]], "sites_fractional": [["O", 0.4524, 0.0086, 0.5326], ["O", 0.2993, 0.1375, 0.2378], ["O", 0.2701, 0.9378, 0.8807], ["O", 0.8089, 0.2368, 0.4189], ["O", 0.5158, 0.817, 0.3933], ["O", 0.7699, 0.7975, 0.3639], ["O", 0.4417, 0.378, 0.1377], ["Zr", 0.1494, 0.2578, 0.6294], ["Ti", 0.2221, 0.1099, 0.375], ["O", 0.7387, 0.0435, 0.9893], ["Ti", 0.0127, 0.0222, 0.6598], ["O", 0.6639, 0.773, 0.9053], ["O", 0.1562, 0.0881, 0.7223], ["Zr", 0.1592, 0.506, 0.8148], ["Zr", 0.7441, 0.1183, 0.7953], ["O", 0.1911, 0.6758, 0.8879], ["Ti", 0.4216, 0.062, 0.1345], ["O", 0.0275, 0.4028, 0.7215], ["O", 0.0675, 0.6213, 0.6878], ["O", 0.0549, 0.4481, 0.9488], ["Ti", 0.8459, 0.1427, 0.0731], ["Ti", 0.045, 0.4079, 0.119], ["Ti", 0.1534, 0.1484, 0.0931], ["O", 0.3927, 0.9066, 0.207], ["O", 0.1393, 0.9884, 0.157], ["O", 0.2459, 0.7845, 0.0693], ["Ti", 0.518, 0.4941, 0.2247], ["O", 0.5178, 0.2412, 0.4458], ["O", 0.4283, 0.3311, 0.6249], ["O", 0.8863, 0.4571, 0.5264], ["Ti", 0.7473, 0.7156, 0.2299], ["O", 0.692, 0.872, 0.5992], ["O", 0.2642, 0.1826, 0.5118], ["O", 0.7805, 0.2321, 0.1887], ["Zr", 0.6391, 0.2015, 0.3275], ["O", 0.2715, 0.7195, 0.3178], ["Ti", 0.4542, 0.6275, 0.699], ["O", 0.0012, 0.173, 0.5893], ["O", 0.0799, 0.859, 0.75], ["Ti", 0.9327, 0.2279, 0.2999], ["O", 0.1872, 0.3204, 0.1076], ["O", 0.0682, 0.7889, 0.244], ["O", 0.6172, 0.8188, 0.1435], ["Zr", 0.6402, 0.5905, 0.8953], ["Ti", 0.7938, 0.3344, 0.5563], ["Ti", 0.4965, 0.7605, 0.2258], ["Ti", 0.2315, 0.8603, 0.2126], ["O", 0.2438, 0.7759, 0.5818], ["O", 0.4451, 0.6781, 0.8984], ["O", 0.9968, 0.2153, 0.1247], ["Zr", 0.3736, 0.861, 0.4957], ["O", 0.5257, 0.4885, 0.796], ["Ti", 0.4722, 0.1547, 0.6058], ["Ti", 0.3314, 0.6494, 0.9951], ["O", 0.6566, 0.4122, 0.5328], ["O", 0.8721, 0.0247, 0.7363], ["O", 0.4256, 0.6347, 0.1412], ["O", 0.9588, 0.3778, 0.2737], ["O", 0.0182, 0.8744, 0.9828], ["O", 0.6177, 0.1568, 0.6646], ["O", 0.1067, 0.5387, 0.197], ["O", 0.4583, 0.8014, 0.6672], ["Ti", 0.6318, 0.9206, 0.9786], ["Ti", 0.0934, 0.7731, 0.604], ["O", 0.1405, 0.4092, 0.5211], ["O", 0.1221, 0.1308, 0.9429], ["O", 0.8467, 0.7832, 0.1217], ["O", 0.2475, 0.9471, 0.3895], ["O", 0.6562, 0.5194, 0.0719], ["O", 0.6235, 0.9725, 0.8144], ["Ti", 0.3998, 0.3831, 0.7773], ["Zr", 0.8996, 0.3835, 0.8593], ["O", 0.2361, 0.3269, 0.7852], ["O", 0.0612, 0.6484, 0.4622], ["O", 0.8808, 0.4133, 0.0546], ["O", 0.3224, 0.1514, 0.0188], ["O", 0.3853, 0.1285, 0.7439], ["O", 0.544, 0.1349, 0.1917], ["Ti", 0.1478, 0.8354, 0.8993], ["O", 0.07, 0.1568, 0.3484], ["O", 0.3176, 0.5349, 0.7313], ["Ti", 0.9702, 0.8791, 0.1332], ["O", 0.5995, 0.6384, 0.2804], ["Ti", 0.3427, 0.3345, 0.0302], ["O", 0.4456, 0.3023, 0.91], ["O", 0.6226, 0.6632, 0.7206], ["O", 0.8969, 0.019, 0.1719], ["O", 0.4374, 0.4654, 0.3543], ["O", 0.6451, 0.3899, 0.2704], ["Ti", 0.6618, 0.8871, 0.4406], ["Ti", 0.0301, 0.5097, 0.5652], ["Ti", 0.5018, 0.4145, 0.4985], ["Ti", 0.2682, 0.0938, 0.8486], ["O", 0.2976, 0.486, 0.9645], ["Ti", 0.1276, 0.6512, 0.3123], ["O", 0.6762, 0.0337, 0.3856], ["O", 0.0203, 0.911, 0.5418], ["O", 0.4656, 0.5693, 0.5556], ["O", 0.807, 0.2879, 0.7139], ["O", 0.4912, 0.9791, 0.0101], ["Ti", 0.6099, 0.828, 0.7269], ["O", 0.8474, 0.2185, 0.9209], ["Ti", 0.7697, 0.443, 0.1679], ["O", 0.7884, 0.5145, 0.848], ["O", 0.8233, 0.5712, 0.2435]]}, "run_times": ["r²SCAN and HSE06 on the channel's crystal in our DFT code (8 atoms): 44 s on 16 vCPUs (Intel Xeon).", "melt and quench of the insulator on the channel with PET-MAD, 10 runs (224 atoms): 957 to 1,257 s each on 16 vCPUs (AMD EPYC).", "r²SCAN relaxation of the stack in our DFT code, 10 runs (224 atoms): 175 to 385 s each on 16 vCPUs (AMD EPYC, Intel Xeon).", "melt, quench and vibrations of the glass with PET-MAD, on its energy's gradient, 6 runs (105 atoms): 2,030 to 4,147 s each on 4 vCPUs (AMD EPYC, Intel Xeon).", "r²SCAN relaxation of the glass in our DFT code, 6 runs (105 atoms): 152 to 513 s each on 16 vCPUs (AMD EPYC, Intel Xeon).", "levels of the glass in our DFT code, once with HSE06 and twice with dielectric-dependent PBE0, 6 runs (105 atoms): 256 to 334 s each on 16 vCPUs (AMD EPYC)."]}